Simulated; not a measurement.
{"formula": "SnS2", "space_group": "P-3m1", "property": "an insulator's gap by self-consistent GW, with excitons in the screening", "method": {"name": "QSGW with the vertex, starting from the crystal as relaxed in r²SCAN+rVV10", "program": "VASP 6.6.1; our DFT code", "as_run": ["QSGW with the vertex, by VASP on top of our DFT code's G₀W₀, on the structure that r²SCAN+rVV10 relaxed in our DFT code, without spin–orbit coupling or phonons. Starting from HSE06, the levels and orbitals are iterated in both G and the screening, first plainly and then with the attraction between electrons and holes in the screening."], "by_quantity": ["band gap, least direct gap: QSGW with the vertex"], "in_general": "Quasiparticle self-consistent GW, with a vertex that adds the attraction between electrons and holes to its screening, and so removes most of plain QSGW's excess. A like method missed measured gaps by 0.3 eV on average over 101 crystals (Großmann and colleagues, 2025). Spin–orbit coupling and phonons, which both narrow gaps, are left out. Our DFT code calculates the first step and VASP the further cycles. Our own scripts extrapolate the first step in plane waves and k-points, add the cycles' change, corrected for their coarse mesh, and interpolate onto denser bands.", "caveats": ["The vertex's step is from 32 k-points, with 13 filled bands and 24 empty ones. The numerical error is about ±0.13 eV, its largest part from the vertex's bands and cycles."]}, "notes": ["QSGW with the vertex, by VASP on top of our DFT code's G₀W₀, on the structure that r²SCAN+rVV10 relaxed in our DFT code, without spin–orbit coupling or phonons. Starting from HSE06, the levels and orbitals are iterated in both G and the screening, first plainly and then with the attraction between electrons and holes in the screening.", "The attraction between electrons and holes makes the electrons screen more strongly, and that is what narrows the gap.", "Spin–orbit coupling on Sn can narrow the gap by tenths of an eV or more where its p or d states form a band edge, above all a degenerate one."], "structure": {"cell": {"a": 3.661, "c": 5.965}, "sites": [["Sn", "1a", 0, 0, 0], ["S", "2d", "1/3", "2/3", 0.2455]], "relaxed_in": "r²SCAN+rVV10", "starting_structure": "a measured one from the Crystallography Open Database"}, "values": {"band_gap_by_QSGW_with_the_vertex_in_eV": 2.71, "least_direct_gap_by_QSGW_with_the_vertex_in_eV": 3.1}, "notes_on_the_results": {"notes": ["Band gap by QSGW with the vertex: 2.71 eV, indirect, from a point near k = (0.1, 0.1, 0) to a point near k = (0, 0.47, 0.31). The least direct gap is 3.10 eV, at a point near k = (0, 0.46, 0.24). Here k is in the reciprocal axes of the conventional cell.", "Between the two edge states HSE06 gives a gap of 2.32 eV, one step of GW from it gives 2.78, QSGW gives 2.97 and QSGW with the vertex gives 2.71."], "on_the_method": {"uncertainty_of_the_calculation": {"band gap": "0.13 eV"}}}, "run_times": {"this_calculation": ["Our DFT code, G₀W₀@HSE06 quasiparticle energies with their ground state, 2 runs (3 atoms, 170 bands, 100 eV screening cutoff): 43 s (4×4×4 k-mesh) and 1.7 min (144 k-points) on 4 vCPUs (Intel Xeon).", "Our DFT code, G₀W₀@r²SCAN quasiparticle energies with their ground state, 4 runs (3 atoms, 9 k-points): from 3 s (170 bands, 100 eV screening cutoff) to 1.9 min (1,275 bands, 400 eV screening cutoff) on 4 vCPUs (AMD EPYC), summing to 2.5 min.", "Our DFT code, r²SCAN+rVV10 single point with band energies (3 atoms, 196 k-points, bands at 28 k-points): 2 s on 4 vCPUs (AMD EPYC)."]}}